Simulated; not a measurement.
{"formula": "Li2CaPbBr6", "space_group": "R3", "property": "refractive index and optical absorption", "method": {"name": "r²SCAN+rVV10 by independent particles, moved to HSE06's gap, without excitons, local fields, phonons or spin–orbit coupling", "program": "dft", "known_error": "In our tests on 54 crystals with direct gaps over 1.2 eV, it missed the refractive index measured below the gap by 3% on average, while Abbe numbers were about a quarter too high, and absorption near the edge was often only half the measured."}, "notes": ["If p, d or f levels of Pb form a band edge, spin–orbit coupling mixes them, which can brighten a weak or forbidden transition, though not one that parity forbids, and can shrink the spread between polarisations.", "The onsets share the error of HSE06's gap. In our tests on ten halides of Tl or Pb, HSE06 without spin–orbit coupling missed the measured gap by 0.3 eV on average, either way.", "In our tests on five halides of Tl or Pb, HSE06's gap with the coupling was 0.4 to 1.0 eV narrower than the measured one.", "Coordinates of k are in the reciprocal axes of the conventional cell.", "The remaining notes are on the crystal's structure and ground state.", "Without spin–orbit coupling, the gap in r²SCAN+rVV10 of a halide of Tl or Pb is typically about 10% too narrow.", "With spin–orbit coupling a gap in r²SCAN+rVV10 is usually too narrow, so it needn't be nearer the real one than the gap without."], "caution": "Some of these results are doubtful; see the notes after them.", "structure": {"cell": {"a": 7.13, "c": 19.148}, "sites": [["Li", "3a", 0, 0, 0], ["Li", "3a", 0, 0, 0.5016], ["Ca", "3a", 0, 0, 0.1959], ["Pb", "3a", 0, 0, 0.7002], ["Br", "9b", 0.0037, 0.3678, 0.2599], ["Br", "9b", 0.0067, 0.6158, 0.7615]], "relaxed_in": "r²SCAN+rVV10", "starting_structure": "a calculated one from the Alexandria database"}, "values": {"refractive_index_at_long_wavelengths": 1.95, "electronic_permittivity": 3.82, "refractive_index_at_589_nm": 2.02, "refractive_index_at_589_nm_by_polarisation": {"across c": 2.03, "along c": 1.99}, "birefringence_at_long_wavelengths": 0.031, "birefringence_at_589_nm": 0.035, "abbe_number": 22, "onset_of_direct_absorption_at_1_per_μm_eV": 4.62, "onset_above_band_gap_eV": 0.12, "onset_of_direct_absorption_at_10_per_μm_eV": 4.86, "direct_absorption_at_589_nm_per_μm": 0, "efficiency_of_an_ideal_solar_cell_0.5_μm_thick_by_direct_absorption_percent": 0.0}, "ground_state": {"method": "r²SCAN+rVV10", "program": "dft", "energy_above_hull_meV_per_atom": 25, "magnetic_order": "none"}, "notes_on_the_results": {"notes": ["Every transition is moved up by 0.52 eV, which makes the least direct gap 4.62 eV, as in HSE06. The band gap in HSE06 is 4.49 eV, and without phonons nothing is absorbed between the two.", "The transition across r²SCAN+rVV10's least direct gap, at the zone-boundary point k = (0, 0, 1.5), is weak: its Kane energy 2|p|²/m is 0.93 eV, as a mean over polarisations (0.00 across c and 2.8 along c). The first transition at that point whose mean Kane energy is 1 eV or more lies 0.49 eV higher.", "Some polarisation reaches 1 per μm at 4.62 eV, and at 4.76 eV all of them do, a spread of 0.15 eV. By axis, it is first reached at 4.76 eV across c and 4.62 eV along c.", "Up to 12 eV, the mean ε₂, smoothed by 0.1 eV, has peaks of 5.9 at 5.4 eV, 6.1 at 6.1 eV and 4.4 at 8.9 eV.", "Spin–orbit coupling, which is left out, narrows the least direct gap by 0.67 eV, and may move the onsets by as much."]}, "run_times": {"this_property": ["HSE06 single point with band energies (10 atoms, 25 k-points, bands at 4 k-points): 21 s on 16 vCPUs (Intel Xeon).", "r²SCAN+rVV10 single point with independent-particle optics (10 atoms, 4×4×4 k-mesh, 92 bands, k·p interpolation between the k-points): 47 s on 4 vCPUs (Intel Xeon).", "r²SCAN+rVV10 single point with independent-particle optics (10 atoms, 4×4×4 k-mesh, 1 k-point for the optics, 30 empty bands): 49 s on 4 vCPUs (Intel Xeon).", "Together these used 12 vCPU-minutes."]}}